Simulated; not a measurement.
{"formula": "CoIrCuSi", "space_group": "F-43m", "property": "Bader charges", "method": {"name": "r²SCAN, with Bader's analysis of the density", "program": "our DFT code", "known_error": "In our tests on over 100 crystals, our DFT code's and VASP's mean charges of an element differed by 0.01 e in the median, and by about 0.3 e at most, in perchlorates, where our DFT code's match a calculation with all the electrons."}, "notes": ["A Bader charge is not an oxidation state: in a salt it's usually smaller, and in an alloy it also counts how the atoms share the space.", "Our own script averages the atoms' charges, and gives any maximum of the density on a bond between two like atoms of a non-metal or metalloid to those atoms.", "Electrons between the atoms, as in an electride, count as an atom's unless the density has a maximum there.", "The values leave out spin–orbit coupling.", "The remaining notes are on the crystal's structure and ground state.", "r²SCAN puts the magnetic metals Cr, Fe and Co too low in energy beside many of their compounds, so one that has been made can seem unstable, most of all where that element is among its competing phases.", "r²SCAN can give a metal moments that are too large, or that the real one lacks, and can choose the wrong order."], "structure": {"cell": {"a": 5.76}, "sites": [["Co", "4a", 0, 0, 0], ["Ir", "4b", 0.5, 0.5, 0.5], ["Cu", "4c", 0.25, 0.25, 0.25], ["Si", "4d", 0.75, 0.75, 0.75]], "relaxed_in": "r²SCAN", "starting_structure": "a calculated one from the Open Quantum Materials Database"}, "values": {"mean_charges_e": {"Co": 0.18, "Ir": -1.34, "Cu": 0.24, "Si": 0.92}, "mean_basin_volumes_Å3": {"Co": 10.4, "Ir": 18.2, "Cu": 9.5, "Si": 9.7}}, "ground_state": {"method": "r²SCAN", "program": "our DFT code", "energy_above_hull_meV_per_atom": 89, "magnetic_order": "antiferromagnetic"}, "run_times": {"this_property": ["Our DFT code, r²SCAN single point with Bader charges (8 atoms, 864 k-points, spin-polarised): 2.0 min on 4 vCPUs (Intel Xeon)."]}}